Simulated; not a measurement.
{"formula": "Hf4BN3", "space_group": "Pm-3m", "property": "phonon-limited electrical resistivity", "method": {"name": "Harmonic phonons and their coupling to the electrons by linear response in PBEsol, with spin–orbit coupling, and then the Boltzmann equation, whose result our own script scales to the converged plasma energy", "program": "dft", "known_error": "In our tests on 16 heavy metals it gave 0.6 to 1.3 times the measured resistivities, and typically 0.85 times."}, "notes": ["The mesh of phonons stands for a supercell 14 Å wide. The electrons' smearing of 0.4 eV, with which the phonons were calculated, can hide a weak charge-density wave. For the sums over the Fermi surface, the phonons and their coupling were interpolated onto a much denser mesh.", "The wire is a square one along an edge of the cubic cell, whose walls scatter every electron diffusely. Wires in other directions may differ: in our two tests on cubic metals, they gave up to 7% more in NiAl, and about twice as much in ReO₃.", "In our tests on 19 superconductors, which were without spin–orbit coupling, λ in PBEsol missed the value inferred from experiment by a factor of 1.4 on average.", "It's in PBEsol since we don't run r²SCAN's linear response with spin–orbit coupling."], "caution": "Some of these results are doubtful; see the notes after them.", "values": {"resistivity_300K_microohm_cm": 19, "resistivity_rise_300K_percent_per_K": 0.44, "resistivity_77K_microohm_cm": 2.3, "resistivity_of_8nm_wire_along_best_of_three_axes_300K_microohm_cm": 30, "current_weighted_mean_free_path_300K_nm": 7.0, "drude_lifetime_300K_fs": 8.2, "electronic_thermal_conductivity_by_wiedemann_franz_300K_W_per_m_K": 38, "plasma_energy_eV": 5.6, "root_mean_square_fermi_speed_1e6_m_per_s": 0.72, "states_of_both_spins_at_fermi_level_per_eV_per_atom": 0.27, "electron_phonon_coupling_lambda": 0.52, "transport_electron_phonon_coupling": 0.63, "phonon_energy_below_which_half_of_the_transport_coupling_lies_meV": 21, "phonon_energy_below_which_half_of_the_resistivity_at_77K_lies_meV": 14}, "structure": {"cell": {"a": 4.592}, "sites": [["Hf", "1a", 0, 0, 0], ["Hf", "3c", 0, 0.5, 0.5], ["B", "1b", 0.5, 0.5, 0.5], ["N", "3d", 0.5, 0, 0]], "relaxed_in": "r²SCAN", "starting_structure": "a calculated one, made by putting other elements into a structure from the Materials Project or the Crystallography Open Database and relaxing it with the learned potential PET-OMat"}, "ground_state": {"method": "r²SCAN", "program": "dft", "energy_above_hull_meV_per_atom": 0, "magnetic_order": "none"}, "notes_on_the_results": {"notes": ["The values aren't for the structure given, but for the one to which it relaxes again in PBEsol without spin–orbit coupling, where its volume is 1.8% smaller.", "In μΩ cm, the resistivity is 1207 times the transport coupling, λ_tr, over the square of the plasma energy in eV, times 0.83 for how fully 300 K excites the phonons, and times 0.94 for the rest: the current favours the states that scatter least, and the bands change within kT of the Fermi level. The rise with temperature and the value at 77 K are by Ziman's formula, which at 77 K lay 10 to 80% above the full Boltzmann equation in our tests.", "The mean free path isn't scaled to the converged plasma energy, and its convergence with the mesh for the Fermi surface wasn't checked. With an eighth of the points on the mesh for the Fermi surface, the resistivity comes out 2% lower, and the wire's differs by 1%. The full mesh's density of states is within 3% of the converged one. The phonons' own mesh wasn't refined. The phonons were calculated directly at none of the wavevectors that would double the primitive cell, so an instability there could be missed."]}, "run_times": {"this_property": ["PBEsol single point, 2 runs (8 atoms): 4 s (11×11×11 k-mesh) and 6 s (5×5×5 k-mesh) on 4 vCPUs (Intel Xeon).", "PBEsol relaxation (8 atoms, 500 k-points, 5 steps): 12 s on 4 vCPUs (Intel Xeon Platinum 8488C).", "PBEsol+SOC DFPT electron–phonon coupling with its ground state, Boltzmann resistivity and Eliashberg equations (8 atoms, 6×6×6 k-mesh, 3×3×3 q-mesh, 18×18×18 fine k- and q-mesh): 22 min on 60 vCPUs (Intel Xeon).", "Together these used 23 vCPU-hours."]}}